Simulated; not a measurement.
{"material": "amorphous SiO₂/largely crystalline HfO₂ with an oxide layer of 50% Sm and 50% V", "family": "dipole layers between amorphous silica and largely crystalline hafnia", "design": {"dopant": "Sm", "codopant": "V", "share": 50}, "added_cations_1e14_per_cm2": {"Sm": 3.63, "V": 3.63}, "method": "Learned potentials made this structure. NEP89 quenched the two films, and PET-MAD relaxed them, and then, with every mass set to 25 u, melted the middle of the stack at 5000 K, held it at 3200 K for 4.5 ps, cooled it to 1400 K in 9 ps and then to 100 K, and relaxed it. r²SCAN in our DFT code at 500 eV (PAW, Γ point, dipole correction) then relaxed it for up to 12 steps, towards 0.12 eV/Å. Atoms tagged 0 stayed where the potentials put them, and those tagged 2 moved as one body. The undoped stacks' and crystalline oxides' values were calculated beforehand in our DFT code, with the same PAW files. A threshold shift is the vacuum step of a blank, which is the same stack with a layer of HfO₂, less this stack's. The learned potential is poor for open 4f shells, so it melted Y in place of Sm, and only the DFT relaxation tells the two apart. There Sm is trivalent, with its 4f electrons held in the core, so their levels are left out of the gap.", "check_against_measurements": "This method missed its check: for six elements, differences between mean shifts were 0.32 V off, where 0.25 was allowed and predicting no change gives 0.44. That supports a large change's direction, and not its size. The other quantities are unchecked. No measured shift was compared for Sm. No measured shift was compared for V.", "limits": "There is no silicon channel, gate metal or fixed charge, and the layer was put at the interface by hand. The potentials have no explicit long-range electrostatics. PET-MAD's energies favour large dipoles more than r²SCAN's do, so it probably exaggerates differences between layers. The slab's free faces can set its gap. The melt's height is fixed by an assumed volume for each oxide, which the added thickness mostly repeats.", "note": "This is one small glass. Its step scatters from glass to glass by 0.6 to 1.2 V, depending on the layer, so only the mean of many is a prediction. A state's shares are as our DFT code divides it among the atoms, and another division would give other shares.", "caution": "Some of these results are doubtful; see the notes after them.", "zero_of_the_shifts": "The blank only adds HfO₂ to HfO₂, which should shift nothing, yet its vacuum step lies 0.26 ± 0.05 V from that of the stack with no layer, for an unknown cause. So the zero of these shifts is unsure by about that much, and those from the blank were mostly more negative than the measured ones. This layer's mean shift is negative from the blank and positive from the stack with no layer, so the calculation doesn't show which way it moves a threshold.", "threshold_shift_of_all_cells_V": {"mean": -0.241, "standard_error": 0.066, "cells": 127, "mean_from_the_stack_with_no_layer": 0.026}, "r2SCAN": {"vacuum_step_hafnia_less_silica_eV": -1.112, "slab_gap_eV": 2.092, "highest_filled_state_shares": {"O": 0.95, "Si": 0.0, "Hf": 0.05, "V": 0.01, "Sm": 0.0}, "lowest_empty_state_shares": {"O": 0.21, "Si": 0.0, "Hf": 0.04, "V": 0.75, "Sm": 0.0}, "threshold_shift_V": -0.59, "largest_force_left_eV_per_angstrom": 0.087, "dopants": {"Sm": {"effective_coordination_number": 5.08, "oxygen_bond_angstrom": 2.299, "share_of_its_oxygens_on_Si": 0.74, "share_of_its_oxygens_on_Hf": 0.21}, "V": {"effective_coordination_number": 3.65, "oxygen_bond_angstrom": 1.714, "share_of_its_oxygens_on_Si": 0.25, "share_of_its_oxygens_on_Hf": 0.38}}, "Si_O_Si_bridges": 41, "oxygens_on_one_Si": 15, "O_O_bonds": 0}, "structure_from_the_learned_potentials": {"cell_angstrom": [10.5, 10.5, 29.0], "elements": "O O O O O Si Si Si Si O Si Si O O O O O O O O Si Si O O Si Si O O O O Si O O Si Si O O Si O O Si Si Si Si O Si O O O O O O Si Si O O O Si O O O O O Si O O O O O Si O O Hf O Hf Hf Hf Hf O O O O O O O O O O O Hf O O O O O O O O O O O O O O Hf Hf Hf O O O O O Hf Hf Hf O O O O O Hf Hf Hf Hf Hf Hf O Hf O Hf Hf O O O O O Hf Hf O O Hf O O O O O O V Sm O O O V O Sm O Sm O O O O O O V V O Sm O", "tags": "011010011110010011100101011000111100001111111011100001110000000000111001221111211121211221222121121212211212212121211212122122221122111121222112111111111111111111111111", "positions_angstrom": [[1.5, 6.109, 8.43], [10.474, 10.497, 11.819], [8.271, 9.099, 11.236], [9.453, 1.032, 5.104], [6.431, 8.39, 13.068], [4.208, 8.184, 6.109], [9.647, 2.476, 5.898], [9.062, 5.979, 13.271], [7.843, 8.047, 12.366], [3.772, 9.537, 10.554], [7.132, 4.076, 9.382], [3.072, 6.487, 8.297], [7.533, 4.379, 7.8], [9.877, 5.055, 12.212], [8.498, 3.562, 5.485], [2.8, 2.696, 7.423], [2.115, 1.607, 9.666], [8.542, 4.13, 10.164], [3.386, 1.471, 14.365], [9.347, 2.106, 7.462], [7.524, 4.675, 6.213], [9.913, 4.821, 10.616], [7.769, 8.031, 7.542], [3.433, 3.889, 10.315], [6.704, 9.218, 7.572], [0.281, 7.106, 8.781], [4.14, 7.742, 14.328], [3.265, 4.152, 5.338], [8.193, 6.123, 5.829], [9.105, 8.671, 5.302], [2.089, 3.05, 10.605], [6.362, 2.644, 12.827], [9.264, 0.453, 9.576], [6.674, 1.841, 11.413], [9.963, 10.041, 5.615], [0.976, 9.902, 5.096], [5.645, 8.907, 6.387], [2.952, 1.328, 8.287], [5.627, 0.588, 11.122], [0.718, 3.86, 10.332], [6.585, 2.026, 14.383], [3.029, 7.461, 15.495], [9.052, 0.042, 11.14], [4.44, 5.218, 10.55], [9.914, 6.233, 9.836], [2.338, 2.895, 5.866], [8.116, 1.204, 11.749], [3.697, 6.471, 9.8], [5.886, 5.023, 9.781], [3.351, 7.867, 7.462], [0.69, 3.065, 5.734], [9.98, 10.101, 7.237], [4.397, 5.188, 5.976], [4.965, 10.271, 9.802], [5.962, 9.246, 9.037], [4.653, 5.487, 12.099], [5.934, 4.643, 5.774], [2.359, 10.478, 5.711], [3.961, 5.355, 7.545], [3.424, 9.337, 5.289], [2.252, 0.192, 7.343], [2.692, 1.472, 5.116], [4.458, 0.77, 8.551], [8.807, 7.499, 6.435], [10.143, 7.243, 7.299], [4.354, 6.725, 5.362], [0.759, 8.454, 9.466], [5.866, 2.957, 15.541], [6.621, 2.616, 9.978], [9.003, 0.622, 8.019], [7.481, 0.161, 7.589], [1.778, 8.442, 15.286], [3.873, 5.029, 23.476], [5.023, 3.278, 23.9], [7.604, 8.441, 19.742], [5.7, 3.109, 17.514], [7.975, 5.612, 16.449], [0.206, 0.031, 18.537], [10.273, 3.288, 23.904], [2.476, 5.89, 15.489], [9.162, 7.103, 19.892], [1.466, 3.236, 20.2], [2.581, 3.285, 23.851], [7.013, 3.267, 20.131], [5.344, 5.029, 22.087], [9.602, 1.882, 18.9], [9.674, 4.773, 19.087], [5.343, 8.531, 22.084], [10.27, 10.286, 23.899], [0.479, 3.354, 18.381], [7.828, 10.285, 23.85], [7.87, 8.535, 21.893], [5.344, 1.532, 22.082], [9.145, 7.706, 13.388], [2.579, 10.282, 23.847], [8.962, 9.952, 19.329], [1.036, 8.558, 18.387], [2.623, 1.537, 21.892], [1.484, 6.795, 20.293], [2.621, 8.536, 21.887], [4.776, 4.845, 18.187], [5.02, 10.281, 23.897], [5.018, 6.779, 23.899], [4.335, 1.754, 18.168], [5.277, 6.839, 17.884], [1.209, 10.287, 22.374], [2.955, 1.648, 19.739], [7.872, 5.033, 21.895], [10.269, 6.784, 23.9], [1.521, 3.775, 14.113], [7.827, 6.788, 23.85], [3.927, 6.965, 19.537], [6.462, 3.281, 22.375], [7.828, 1.371, 19.73], [1.212, 3.288, 22.376], [1.444, 10.356, 20.234], [6.536, 6.718, 20.34], [7.873, 1.537, 21.894], [1.572, 1.578, 18.173], [7.83, 3.285, 23.851], [0.159, 6.614, 18.7], [3.871, 8.53, 23.473], [9.122, 8.534, 23.478], [7.795, 5.165, 19.688], [6.458, 6.781, 22.375], [9.125, 5.034, 23.479], [2.577, 6.786, 23.843], [3.876, 1.531, 23.475], [9.627, 6.853, 16.874], [3.118, 5.021, 19.786], [6.46, 10.282, 22.374], [0.093, 8.536, 22.088], [7.504, 4.102, 17.669], [3.853, 10.112, 19.296], [4.739, 10.212, 16.59], [8.202, 2.02, 14.893], [9.125, 1.536, 23.479], [2.613, 8.52, 19.764], [0.095, 1.54, 22.088], [2.622, 5.031, 21.89], [1.207, 6.785, 22.371], [6.665, 10.292, 20.325], [3.984, 3.294, 20.164], [0.093, 5.035, 22.086], [3.726, 7.625, 16.947], [0.192, 3.977, 16.436], [2.438, 10.226, 12.845], [1.061, 4.867, 15.163], [1.644, 9.918, 10.645], [7.979, 5.394, 14.385], [0.554, 1.317, 14.477], [9.977, 10.449, 16.577], [5.228, 10.48, 18.057], [7.7, 6.422, 12.129], [10.237, 8.307, 15.3], [7.38, 6.606, 18.155], [5.796, 6.267, 13.687], [6.117, 6.245, 16.014], [2.109, 2.322, 12.04], [9.063, 10.058, 14.233], [1.69, 5.104, 18.356], [6.7, 1.232, 18.021], [6.056, 8.816, 18.33], [2.074, 1.28, 13.468], [9.516, 0.845, 15.091], [10.405, 5.991, 14.429], [4.668, 9.764, 13.411], [6.083, 0.523, 14.296]]}, "structure_after_r2SCAN": {"cell_angstrom": [10.5, 10.5, 29.0], "elements": "O O O O O Si Si Si Si O Si Si O O O O O O O O Si Si O O Si Si O O O O Si O O Si Si O O Si O O Si Si Si Si O Si O O O O O O Si Si O O O Si O O O O O Si O O O O O Si O O Hf O Hf Hf Hf Hf O O O O O O O O O O O Hf O O O O O O O O O O O O O O Hf Hf Hf O O O O O Hf Hf Hf O O O O O Hf Hf Hf Hf Hf Hf O Hf O Hf Hf O O O O O Hf Hf O O Hf O O O O O O V Sm O O O V O Sm O Sm O O O O O O V V O Sm O", "tags": "011010011110010011100101011000111100001111111011100001110000000000111001221111211121211221222121121212211212212121211212122122221122111121222112111111111111111111111111", "positions_angstrom": [[1.5, 6.109, 8.43], [10.277, 10.32, 11.902], [8.084, 9.13, 10.974], [9.453, 1.032, 5.104], [6.321, 8.369, 12.816], [4.208, 8.184, 6.109], [9.647, 2.476, 5.898], [8.997, 6.077, 13.078], [7.715, 8.045, 12.101], [3.767, 9.557, 10.629], [7.086, 4.059, 9.34], [3.072, 6.487, 8.297], [7.533, 4.379, 7.8], [9.842, 5.09, 12.104], [8.498, 3.562, 5.485], [2.8, 2.696, 7.423], [2.086, 1.625, 9.64], [8.46, 4.041, 10.182], [2.921, 1.93, 14.619], [9.347, 2.106, 7.462], [7.524, 4.675, 6.213], [9.839, 4.778, 10.526], [7.769, 8.031, 7.542], [3.372, 3.906, 10.022], [6.704, 9.218, 7.572], [0.251, 7.065, 8.774], [3.982, 7.711, 13.966], [3.265, 4.152, 5.338], [8.193, 6.123, 5.829], [9.105, 8.671, 5.302], [2.051, 3.12, 10.485], [6.258, 2.787, 12.608], [9.361, 0.484, 9.569], [6.618, 1.882, 11.288], [9.963, 10.041, 5.615], [0.976, 9.902, 5.096], [5.645, 8.907, 6.387], [2.952, 1.328, 8.287], [5.608, 0.599, 11.05], [0.641, 3.845, 10.19], [6.283, 2.221, 14.192], [2.902, 7.53, 15.166], [8.944, 0.019, 11.086], [4.378, 5.166, 10.44], [9.794, 6.151, 9.696], [2.338, 2.895, 5.866], [8.048, 1.237, 11.648], [3.707, 6.511, 9.787], [5.859, 5.024, 9.74], [3.351, 7.867, 7.462], [0.69, 3.065, 5.734], [9.98, 10.101, 7.237], [4.397, 5.188, 5.976], [4.938, 10.252, 9.779], [5.916, 9.218, 9.012], [4.463, 5.262, 12.007], [5.934, 4.643, 5.774], [2.359, 10.478, 5.711], [3.961, 5.355, 7.545], [3.424, 9.337, 5.289], [2.252, 0.192, 7.343], [2.692, 1.472, 5.116], [4.458, 0.77, 8.551], [8.807, 7.499, 6.435], [10.143, 7.243, 7.299], [4.354, 6.725, 5.362], [0.688, 8.383, 9.524], [5.578, 3.258, 15.255], [6.543, 2.579, 9.818], [9.003, 0.622, 8.019], [7.481, 0.161, 7.589], [1.686, 8.536, 14.913], [3.587, 5.317, 23.225], [4.737, 3.566, 23.649], [7.357, 8.726, 19.505], [5.424, 3.388, 17.254], [7.838, 5.76, 16.283], [-0.064, 0.318, 18.306], [9.987, 3.576, 23.653], [2.358, 5.955, 15.267], [8.913, 7.397, 19.672], [1.165, 3.522, 19.966], [2.295, 3.574, 23.6], [6.718, 3.534, 19.916], [5.058, 5.317, 21.836], [9.332, 2.153, 18.672], [9.386, 5.059, 18.829], [5.057, 8.819, 21.833], [9.984, 10.575, 23.648], [0.194, 3.62, 18.167], [7.542, 10.573, 23.599], [7.584, 8.823, 21.642], [5.058, 1.82, 21.83], [9.036, 7.808, 13.104], [2.292, 10.571, 23.596], [8.686, 10.243, 19.088], [0.791, 8.837, 18.122], [2.336, 1.826, 21.641], [1.235, 7.078, 20.048], [2.335, 8.824, 21.636], [4.549, 5.108, 17.997], [4.734, 10.57, 23.646], [4.732, 7.068, 23.648], [4.097, 2.046, 17.981], [5.092, 7.09, 17.653], [0.923, 10.576, 22.123], [2.682, 1.936, 19.502], [7.586, 5.322, 21.644], [9.983, 7.072, 23.649], [1.22, 3.856, 13.947], [7.541, 7.076, 23.599], [3.65, 7.277, 19.232], [6.176, 3.57, 22.124], [7.543, 1.655, 19.476], [0.926, 3.576, 22.125], [1.161, 10.638, 19.988], [6.253, 7.003, 20.074], [7.587, 1.825, 21.642], [1.305, 1.865, 17.931], [7.544, 3.573, 23.6], [-0.102, 6.894, 18.482], [3.585, 8.819, 23.222], [8.835, 8.822, 23.227], [7.518, 5.42, 19.472], [6.172, 7.069, 22.124], [8.838, 5.322, 23.228], [2.291, 7.074, 23.592], [3.59, 1.819, 23.224], [9.443, 7.068, 16.644], [2.852, 5.327, 19.536], [6.174, 10.571, 22.123], [-0.193, 8.824, 21.837], [7.256, 4.27, 17.476], [3.595, 10.397, 19.102], [4.422, 10.471, 16.436], [7.868, 2.204, 14.757], [8.839, 1.825, 23.228], [2.342, 8.81, 19.524], [-0.192, 1.828, 21.837], [2.336, 5.319, 21.639], [0.921, 7.073, 22.12], [6.369, 10.586, 20.06], [3.672, 3.592, 19.942], [-0.193, 5.324, 21.835], [3.625, 7.806, 16.579], [-0.124, 4.247, 16.224], [2.326, 10.628, 12.849], [0.882, 5.018, 14.976], [1.512, 9.997, 10.647], [7.957, 5.514, 14.236], [0.148, 1.488, 14.164], [9.739, 10.698, 16.357], [4.972, 10.753, 17.872], [7.643, 6.412, 11.903], [10.088, 8.546, 15.054], [7.189, 6.822, 17.924], [5.684, 6.194, 13.513], [5.975, 6.339, 15.83], [2.156, 2.601, 11.982], [8.637, 10.208, 14.101], [1.42, 5.373, 18.112], [6.437, 1.507, 17.756], [5.835, 9.072, 18.079], [1.853, 1.669, 13.483], [9.165, 1.025, 14.882], [10.356, 6.198, 14.204], [4.512, 9.78, 13.042], [5.69, 0.758, 14.109]]}, "notes_on_the_results": {"known_limit": "Where our DFT code holds a lanthanide's 4f shell in the core, it uses pslibrary's PAW files with an added f projector. That projector was set by agreement with VASP, so a repeat in VASP isn't wholly independent. "}, "run_times": ["melt and quench of 2 cells with the learned potential PET-MAD, 64 runs (168 atoms): 2,203 to 5,305 s each on 4 vCPUs (AMD EPYC, Intel Xeon).", "r²SCAN relaxation in our DFT code, 128 runs (168 atoms): 153 to 782 s each on 16 vCPUs (AMD EPYC, Intel Xeon).", "HSE06 single point in our DFT code, 4 runs (168 atoms): 536 to 917 s each on 16 vCPUs (AMD EPYC)."]}